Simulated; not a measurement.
{"formula": "SiC", "space_group": "P6_3mc", "property": "point defect", "of": {"defect": "Al on Si's site"}, "method": {"name": "DD-RSH-CAM supercell at one k-point, with the atoms relaxed from where r²SCAN left them after a search in PBEsol, and corrected for its size, with r²SCAN's changes of energy in a larger supercell of 156 atoms", "program": "VASP 6.6.1, with our DFT code for the band gap and the permittivities, and pydefect 0.10.1 for the correction", "known_error": "Four deep acceptors' levels were 0.4 to 1.2 eV deeper than measured; those tests had no larger supercell and no relaxation in the hybrid."}, "notes": ["Charges from +1 to −1 were calculated, in a supercell of 64 atoms whose images lie 9.6 Å apart. There, at one mean-value k-point, away from Γ, VASP relaxed eight defect structures with PBEsol, and then, with r²SCAN, the best at each charge that the defect held. A relaxation stops, often at its first step in the second functional, once it is predicted to gain under 4 meV more in the first or 8 meV in the second, and that gain is counted. One that runs out of steps may have up to 50 meV left. The size correction (after Kumagai and Oba) uses a static permittivity of 9.6 to 10.7 by axis.", "Only the nearest neighbours are listed, so longer bonds may be left out.", "A shallow level's depth isn't the hybrid's own, since the model takes its mass and permittivity from the study in r²SCAN.", "The remaining notes are on the crystal's structure and ground state.", "The gap in r²SCAN is typically 20 to 30% too narrow, by our tests."], "caution": "Some of these results are doubtful; see the notes after them.", "values": {"host_band_gap_eV": 3.44, "stable_charges": [0, -1], "transition_levels": [{"charges": "0/-1", "above_valence_band_eV": 0.16, "below_conduction_band_eV": 3.28, "kind": "shallow acceptor"}]}, "measured": ["Measured on SiC (phase not stated): defect level above the valence band 0.25 eV (for Al, acceptor).", "Measured on SiC (4H, P63mc): defect level above the valence band 190 meV (for Al, acceptor, shallower of two levels, thermal admittance spectroscopy).", "Measured on SiC (phase not stated): defect level above the valence band 0.28 eV (for Al, acceptor, optical depth, first of three centers, photoionization).", "Measured on SiC (4H, P63mc): defect level above the valence band 198 meV (for Al, acceptor, hexagonal Si site).", "Measured on SiC (4H, P63mc): defect level above the valence band 200 meV (for Al, shallow acceptor).", "Measured on SiC (4H, P63mc): defect level above the valence band 201.3 meV (for Al, acceptor, cubic Si site, relies on gap of 3287 meV)."], "structure": {"cell": {"a": 3.075, "c": 5.048}, "sites": [["Si", "2b", "1/3", "2/3", 0], ["C", "2b", "1/3", "2/3", 0.3758]], "relaxed_in": "r²SCAN", "starting_structure": "a measured one from the Crystallography Open Database"}, "ground_state": {"method": "r²SCAN", "program": "our DFT code", "energy_above_hull_meV_per_atom": 0, "magnetic_order": "none"}, "notes_on_the_results": {"notes": ["VASP then relaxed the perfect cell and two of the defect's structures in DD-RSH-CAM, on the same lattice. The perfect cell's atoms hardly moved. The valence-band top is the perfect cell's highest level, moved by r²SCAN's step from its k-point to the true top, and the gap of 3.4 eV is DD-RSH-CAM's by our DFT code. DD-RSH-CAM's share of exact exchange falls from 100% at short range to 15% at long range, which is the inverse of the crystal's electronic permittivity, and is half way between at 0.3 Å.", "With r²SCAN, VASP also relaxed the states that are stable or nearly so in a larger supercell, of 156 atoms whose images lie 12.2 Å apart, and corrected them likewise. That changed their energies by +0.01 eV at −1. DD-RSH-CAM wasn't run in that cell, and its energies at those charges are given the same changes.", "As the Fermi level rises through the gap, the defect's charge goes from 0 to −1. (0/−1) is shallow: no deeper state of its hole was found, and a hydrogen-like model with a calculated band mass of 1.1 free-electron masses binds it by roughly 0.16 eV. No positive state was found to be stable in the gap.", "Counting from the valence-band top, the study from r²SCAN's energies, in HSE06's gap of 3.2 eV, has (0/−1) shallow, about 0.16 eV from the valence-band top by a hydrogen-like model.", "At a charge of −1, it has 4 C at 1.98 Å, where Si had 4 C at 1.89 Å.", "In DD-RSH-CAM some of the charge is in a band at a charge of 0, so that state is left out.", "The defect's own relaxation in DD-RSH-CAM gained 0.00 eV at −1.", "These further numbers aren't settled. A state at a charge of 0 isn't counted, since some of the charge is in a band. If it is counted, then by DD-RSH-CAM's own states, at 0 and −1, (0/−1) lies 0.44 eV above the valence-band top. The energy of so spread a hole depends on the cell. At its one k-point, the perfect crystal's highest filled level lies 0.21 eV below the valence-band top, and the hole gains up to 0.32 eV by exchange with itself.", "Another form of this crystal is 4 meV per atom lower, so this one may be unstable to a distortion that this supercell can't hold.", "The remaining notes are on the crystal's structure and ground state.", "Another structure of this formula is level with the crystal within the error of its estimate. The estimate rests on a stored DFT result in VASP's r²SCAN, shifted by a fit to the scale of our DFT code's r²SCAN. Only the shift depends on a structure that a learned potential relaxed."]}, "run_times": {"this_property": ["Our DFT code, r²SCAN DFPT permittivity and Born charges with their ground state (4 atoms, 320 k-points, 320-point k-mesh for the density and further k-points of its own for the field's response): 9 s on 4 vCPUs (AMD EPYC).", "Our DFT code, RPA@r²SCAN dielectric matrix at one q-point with its ground state (4 atoms, 18 k-points, 371 empty bands, 150 eV screening cutoff): 3 s on 4 vCPUs (AMD EPYC).", "Our DFT code, DD-RSH-CAM single point (4 atoms, 320 k-points): 5 s on 16 vCPUs (AMD EPYC).", "Our DFT code, DD-RSH-CAM's screened stand-in single point with band energies (4 atoms, 320 k-points, bands at 1 k-point): 9 s on 16 vCPUs (AMD EPYC).", "Our DFT code, r²SCAN single point (4 atoms, 320 k-points): 3 s on 4 vCPUs (AMD EPYC).", "Our DFT code, HSE06 single point with band energies (4 atoms, 320 k-points, bands at 1 k-point): 7 s on 16 vCPUs (AMD EPYC).", "Our DFT code, r²SCAN single point with band energies (4 atoms, 600 k-points, bands at 4 k-points): 3 s on 4 vCPUs (AMD EPYC).", "Our DFT code, r²SCAN DFPT Γ-point phonons, permittivity and Born charges with their ground state (4 atoms, 320 k-points, 320-point k-mesh for the density and further k-points of its own for the field's response): 12 s on 4 vCPUs (AMD EPYC).", "pydefect, finite-size charge corrections, 10 runs: 2 to 3 s each on 4 vCPUs, summing to 23 s.", "Its runs, timed or not, include those on the perfect crystal, and the semilocal search for the defect's structures."]}}